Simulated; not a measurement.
{"formula": "AgMg2AlS4", "space_group": "I-42m", "property": "elastic stiffness", "method": {"name": "r²SCAN, from the stresses under strains of about 1% with the atoms relaxed, at 0 K", "program": "dft", "known_error": "In our tests of r²SCAN on semiconductors and insulators without moments, the bulk modulus was typically 6% from the measured one (167 crystals), and the shear modulus 4%, mostly too high (57)."}, "notes": ["The constants are the independent ones, in Voigt's notation, with x along a and y in the plane of a and b.", "The first three moduli are a polycrystal's, as Hill's means of Reuss's and Voigt's bounds, and they give the sound speeds and the Debye temperature. The hydrostatic bulk modulus is a single crystal's, in the limit of zero pressure. The minimum conductivity is Cahill's estimate of what vibrations alone would carry in the same solid fully disordered, at high temperature, and isn't the crystal's.", "An elastically stable crystal can still have unstable vibrations.", "The remaining notes are on the crystal's structure and ground state.", "r²SCAN puts Cu's and Ag's filled d levels too high, so such a compound's gap is typically 0.6 to 1.1 eV too narrow, and can close."], "structure": {"cell": {"a": 5.718, "c": 10.75}, "sites": [["Ag", "2a", 0, 0, 0], ["Mg", "4d", 0, 0.5, 0.25], ["Al", "2b", 0, 0, 0.5], ["S", "8i", 0.2265, 0.2265, 0.3772]], "relaxed_in": "r²SCAN", "starting_structure": "a calculated one, made by putting other elements into a structure from the Materials Project or the Crystallography Open Database and relaxing it with the learned potential PET-OMat"}, "values": {"bulk_modulus_GPa": 64.1, "shear_modulus_GPa": 21.3, "young_modulus_GPa": 57.5, "poisson_ratio": 0.35, "elastically_stable": true, "elastic_constants_GPa": {"C11": 83.1, "C12": 55.8, "C13": 55.9, "C33": 76.1, "C44": 30.2, "C66": 31.4}, "density_g_per_cm3": 2.95, "hydrostatic_bulk_modulus_GPa": 64.0, "bulk_modulus_bounds_GPa": [64.0, 64.2], "shear_modulus_bounds_GPa": [19.2, 23.3], "universal_anisotropy_index": 1.1, "bulk_over_shear_modulus": 3.01, "young_moduli_along_x_y_z_GPa": [36.9, 36.9, 31.1], "linear_compressibilities_along_x_y_z_per_TPa": [4.68, 4.68, 6.27], "longitudinal_sound_speed_km_per_s": 5.6, "transverse_sound_speed_km_per_s": 2.69, "mean_sound_speed_km_per_s": 3.02, "debye_temperature_K": 321, "minimum_lattice_thermal_conductivity_W_per_m_K": 0.78}, "ground_state": {"method": "r²SCAN", "program": "dft", "energy_above_hull_meV_per_atom": 8, "magnetic_order": "none"}, "run_times": {"this_property": ["r²SCAN relaxation in a fixed cell for the elastic constants, 2 runs (8 atoms, 5×5×5 k-mesh, 5 steps): 12 s each on 16 vCPUs (AMD EPYC).", "r²SCAN relaxation in a fixed cell for the elastic constants, 3 runs (8 atoms, 5×5×5 k-mesh): from 14 s (1 step) to 42 s (4 steps) on 4 vCPUs (AMD EPYC), summing to 95 s.", "Together these used 13 vCPU-minutes."]}}